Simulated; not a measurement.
{"formula": "Sc5Si3", "space_group": "P6_3/mcm", "property": "plasma frequency and Fermi velocity", "method": {"name": "r²SCAN", "program": "The DFT code and BoltzTraP2 26.3.1", "known_error": "In our tests on 28 metals, its plasma frequencies missed the measured ones by 13% in the median and were mostly too high, most of all in the magnets Fe and FeSn, at 1.7 and 2.6 times the measured."}, "notes": ["BoltzTraP2 interpolated the bands from 396 irreducible k-points. The sums over the Fermi surface are at 300 K, without spin–orbit coupling. The plasma frequency is Drude's, unscreened. All electrons are taken to have one mean free path λ, which isn't calculated. Correlations that make electrons heavier are left out."], "caution": "The crystal's structure or ground state is in some doubt; see the notes after the results.", "structure": {"cell": {"a": 7.888, "c": 5.834}, "sites": [["Sc", "4d", "1/3", "2/3", 0], ["Sc", "6g", 0.242, 0, 0.25], ["Si", "6g", 0.6057, 0, 0.25]], "relaxed_in": "r²SCAN", "starting_structure": "a calculated one from the Materials Project"}, "values": {"plasma_frequency_eV": 1.74, "rms_fermi_velocity_1e5_m_per_s": 1.93, "resistivity_times_mean_free_path_1e-16_ohm_m2": 33.6, "lowest_plasma_frequency_eV": 1.7, "highest_plasma_frequency_eV": 1.76, "resistivity_times_mean_free_path_along_best_axis_1e-16_ohm_m2": 31.2, "resistivity_times_mean_free_path_along_worst_axis_1e-16_ohm_m2": 35.0}, "ground_state": {"method": "r²SCAN", "program": "dft", "energy_above_hull_meV_per_atom": 0, "magnetic_order": "none"}, "notes_on_the_results": {"notes": ["The plasma frequency is 1.76 eV in the ab plane and 1.70 along c, with a root mean square of 1.74.", "The resistivity times λ is 35.0 × 10⁻¹⁶ Ω m² in the ab plane and 31.2 along c, with a harmonic mean of 33.6.", "The remaining notes are on the crystal's structure and ground state.", "Learned potentials relaxed some other structures of this formula and put them higher, and DFT didn't calculate them, so one may still be lower."]}, "run_times": {"this_property": ["r²SCAN single point with band energies, 7 runs (16 atoms, 175 k-points): from 16 s (bands at 72 k-points) to 48 s (bands at 320 k-points) on 16 vCPUs, summing to 3.5 min.", "BoltzTraP2, band interpolation and Boltzmann transport, 4 runs (16 atoms, 7 bands): from 3 s (35 irreducible k-points) to 5 s (396 irreducible k-points) on 4 vCPUs (AMD EPYC), summing to 14 s.", "Together these used 57 vCPU-minutes."]}}